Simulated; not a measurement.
{"material": "Fm-3m SrF₂(111) on Fm-3m Ni(111)", "what": "A dielectric film's permittivity, and the inverse capacitance of its ideal interface, calculated in r²SCAN+rVV10", "check_against_measurements": "The interface capacitance from this method failed its check against measurements, so it is only an ideal, abrupt interface's and shouldn't be taken for a real device's. On six measured capacitors it did worse than guessing, being about 60 m²/F too low for two of amorphous Al₂O₃, for which sapphire stood in, and from 7 too low to 9 too high for the others. The permittivities were far better than guessing, but also missed the bars that were set beforehand: the static one through a few crystals with soft modes, and the electronic one narrowly.", "cell": {"method": "Both lattices are from r²SCAN+rVV10 in VASP, and the electrode is strained to fit the film. This is the pair's smallest fit, whose faces needn't be those that would grow. The learned potential PET-MAD, with D3's dispersion, relaxed 32 placings and chose the endings and how the two lie. The potential has no spin, so it held the electrode rigid, with stand-ins for any Fe or Co. r²SCAN+rVV10 in our DFT code then relaxed the stack to 0.01 eV/Å, within any symmetry that it nearly had, and with the electrode's last 3 Å held where that potential left it. In DFT the electrode started as a ferromagnet. It wasn't searched for unstable modes, and nothing tests whether the two would react.", "film": {"bulk_lattice_lengths_A": [5.774, 5.774, 5.774], "atoms": 21, "thickness_between_outer_atoms_A": 21.5, "plane_at_the_interface_before_relaxing": "1 F"}, "electrode": {"bulk_lattice_lengths_A": [3.469, 3.469, 3.469], "atoms": 15, "thickness_between_outer_atoms_A": 8.5, "plane_at_the_interface_before_relaxing": "3 Ni", "strain_in_the_plane": "−3.9% and −3.9%"}, "shortest_distance_across": "2.09 Å, from the electrode's Ni to the film's F"}, "definitions": "The permittivity is along the film's normal. For a film of thickness t, 1/C per area is t/(ε ε₀) plus this one interface's inverse capacitance, and a capacitor's other interface adds its own. t counts from where the film would begin if all its atoms had the density of its middle, and each Å by which that plane is moved into the film adds 11.29/ε m²/F. A negative value only means that the film acts thinner than t. The added oxide thickness is the same quantity in Å of SiO₂. The electrode's imperfect screening is included. A small part of that, the Fermi level's rise within its bands, was worked out from its levels outside the program. Here t counts from 1.18 Å above the electrode's highest atom. Our DFT code's own output counts t from the input's dielectric_boundary, midway between the two sides, and lacks that small part, so it prints another value.", "with_relaxed_ions": {"method": "r²SCAN+rVV10, on 7×7 k-points with 0.15 eV of Gaussian smearing. A charged sheet over the film draws in 3×10¹² electrons per cm², and the values come from a straight line through the potential's change in the film. The ions relax in its field, at 0 K, with the film free along its normal and in shear but clamped in its plane. Constant forces cancel those that the first relaxation left.", "program": "Our DFT code (PAW, 500 eV)", "known_error": "The permittivity was a median of 4% from measurements at room temperature, on 39 crystals, but four of the five measured above 30 came out 18 to 110% too high. The inverse capacitance failed its check, and in trials on about 40 stacks a thicker film, a tighter relaxation or an electrode's finer k-mesh moved it by up to 0.8 m²/F, but for one that then fell into another structure.", "moment_of_the_cell_bohr_magnetons": 11.3, "errors_from_the_lines_bend_and_any_leak_alone": {"permittivity": 0.008, "inverse_capacitance_m2_per_F": 0.02}, "static_permittivity": 6.39, "inverse_interface_capacitance_m2_per_F": -0.5, "added_oxide_thickness_A": -0.2}, "with_frozen_ions": {"method": "r²SCAN+rVV10, on 7×7 k-points with 0.15 eV of Gaussian smearing. A charged sheet over the film draws in 3×10¹² electrons per cm², and the values come from a straight line through the potential's change in the film. The ions are frozen.", "program": "Our DFT code (PAW, 500 eV)", "known_error": "The permittivity was 5% too high on average, against 36 measured crystals. This inverse capacitance wasn't compared with measurements. A k-mesh twice as fine moved it by up to 0.3 m²/F on ten electrodes. VASP repeated it within 0.5 on five of the six stacks that had a value in both codes.", "moment_of_the_cell_bohr_magnetons": 11.3, "errors_from_the_lines_bend_and_any_leak_alone": {"permittivity": 0.0007, "inverse_capacitance_m2_per_F": 0.02}, "electronic_permittivity": 2.18, "inverse_interface_capacitance_m2_per_F": -0.5, "added_oxide_thickness_A": -0.2}, "bulk_crystal": {"method": "The dielectric response of the film's bulk crystal in r²SCAN+rVV10, along the film's normal, at 0 K and in a fixed cell", "program": "our DFT code", "known_error": "Against measurements, the electronic value was 5% too high on average (41 crystals). The static one was a median of 5% off (43), but up to 60% too high where a mode is soft, and over three times too high in rutile.", "pressure_at_this_lattice_GPa": -0.4, "static_permittivity": 6.49, "electronic_permittivity": 2.18}, "structure": {"about": "As relaxed above. The first 21 atoms are the film's.", "cell_in_the_plane_A": [[4.083, 0.0], [-2.041, 3.536]], "symbols": "F Sr F F Sr F F Sr F F Sr F F Sr F F Sr F F Sr F Ni Ni Ni Ni Ni Ni Ni Ni Ni Ni Ni Ni Ni Ni Ni", "positions_A": "0.00 2.36 38.03; -2.04 3.54 37.23; 2.04 1.18 36.39; 0.00 0.00 34.76; 2.04 1.18 33.92; 0.00 2.36 33.09; 2.04 1.18 31.42; 0.00 2.36 30.59; 0.00 0.00 29.76; 0.00 2.36 28.10; 0.00 0.00 27.27; 2.04 1.18 26.44; 0.00 0.00 24.78; 2.04 1.18 23.95; 0.00 2.36 23.12; 2.04 1.18 21.45; 0.00 2.36 20.63; 2.04 3.54 19.79; 0.00 2.36 18.15; 2.04 3.54 17.31; 2.04 1.18 16.55; 3.40 1.18 6.00; 0.00 2.36 8.09; 2.72 2.36 10.13; 3.39 1.18 12.18; 0.00 2.36 14.17; 1.36 2.36 6.00; 4.08 0.00 8.09; 2.72 0.00 10.13; 1.36 2.34 12.18; 4.08 0.00 14.13; 1.36 0.00 6.00; 2.04 1.18 8.09; 0.68 1.18 10.13; 1.37 0.01 12.18; 2.04 1.18 14.46"}, "run_times": ["structure search with the learned potential PET-MAD and D3 (36 atoms): 90 s on 16 vCPUs (AMD EPYC).", "r²SCAN+rVV10 relaxation of the stack in our DFT code (36 atoms): 120 s on 16 vCPUs (AMD EPYC).", "r²SCAN+rVV10 gating of the stack with frozen ions in our DFT code (36 atoms): 245 s on 16 vCPUs (AMD EPYC).", "r²SCAN+rVV10 gating of the stack with relaxed ions in our DFT code (36 atoms): 522 s on 16 vCPUs (AMD EPYC).", "r²SCAN+rVV10 dielectric response of the bulk crystal in our DFT code (3 atoms): 11 s on 16 vCPUs (AMD EPYC)."]}